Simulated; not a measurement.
{"formula": "PbAtBr2", "space_group": "C2/m", "property": "relaxed structure and formation energy", "method": {"name": "r²SCAN+rVV10", "program": "dft", "known_error": "On compounds with a large volume per atom in our tests, it missed measured formation enthalpies by 0.06 eV per atom and volumes by 1.7% on average."}, "notes": ["A learned potential took the relaxation's first steps, and DFT finished it. No distortion of lower symmetry was looked for, except any that an order of spins or orbitals brings, so the crystal may be unstable against one.", "The values with spin–orbit coupling rest on a further run, with no atom moved. All the others leave it out. In our tests on four compounds of Pb, formation energies lay 0.12 eV per atom below measured enthalpies on average without the coupling, and 0.03 below with it.", "The hull is built from a list of measured and predicted phases of these elements, in the same method. Most of those were relaxed by a learned potential and then loosely by DFT, which in a few left the potential's cell as it was.", "A label such as Br1 counts that element's sites, in the structure's order.", "Our list of phases has no other structure of this formula, so none was compared.", "Nearly all the compounds of At from which the hull is built are copies of like elements' compounds, so a missing competing phase is likelier than usual.", "Spin–orbit coupling, left out unless a result names it, is strong in At. In our r²SCAN tests it raised four astatides' formation energies by 0.2 eV per At atom, lowered KAtF₄'s by as much, and narrowed the astatides' gaps by up to 0.9 eV.", "Astatine has no stable isotope, so this crystal is radioactive.", "Its two gaps alone don't show whether spin–orbit coupling has inverted the bands.", "Without spin–orbit coupling, the gap in r²SCAN+rVV10 of a compound of Pb, Bi or Po can be far wider than the real one, as it is in PbTe and Bi₂Te₃.", "With spin–orbit coupling a gap in r²SCAN+rVV10 is usually too narrow, unless the bands are inverted, so it needn't be nearer the real one than the gap without."], "values": {"formation_energy_eV_per_atom": -0.729, "energy_above_hull_meV_per_atom": 62, "band_gap_eV": 1.5, "gap_is_direct": false, "least_direct_gap_eV": 1.55, "density_g_per_cm3": 5.86, "volume_Å3_per_atom": 40.86, "magnetic_order": "none", "formation_energy_with_spin_orbit_eV_per_atom": -0.655, "band_gap_with_spin_orbit_eV": 1.06, "least_direct_gap_with_spin_orbit_eV": 1.14, "dimensions_of_bonding": 3, "is_polar": false, "nearest_neighbours_Å": {"At–At": 2.91, "Pb–Br": 2.98}, "neighbours": {"Pb": "6 Br at 2.98 to 3.30 Å and 1 At at 3.44 Å", "At": "1 At at 2.91 Å, 1 Br at 3.27 Å and 1 Pb at 3.44 Å", "Br1": "3 Pb (2 at 3.05 and 1 at 3.30 Å) and 1 At at 3.27 Å", "Br2": "3 Pb (1 at 2.98 and 2 at 3.06 Å)"}, "lowest_mixture_of_other_formulas": [{"formula": "PbBr2", "space_group": "Pnma", "share_of_atoms": 0.75, "formation_energy_eV_per_atom": -1.055, "structure_is_from": "the Materials Project"}, {"formula": "At", "share_of_atoms": 0.25}], "energy_above_that_mixture_meV_per_atom": 62}, "structure": {"cell": {"a": 19.15, "b": 4.477, "c": 8.126, "beta": 110.24}, "sites": [["Pb", "4i", 0.2253, 0, 0.2183], ["At", "4i", 0.0414, 0, 0.1875], ["Br", "4i", 0.1757, 0, 0.5689], ["Br", "4i", 0.3399, 0, 0.0471]], "relaxed_in": "r²SCAN+rVV10", "before_relaxation": {"source": "a guess, made by putting other elements into another crystal's structure, with its cell estimated from like compounds, by learned potentials and a fit to DFT's volumes", "space_group": "C2/m", "cell": {"a": 19.929, "b": 4.575, "c": 8.23, "beta": 112.99}, "sites": [["Pb", "4i", 0.2269, 0, 0.2124], ["At", "4i", 0.0482, 0, 0.1858], ["Br", "4i", 0.1832, 0, 0.5683], ["Br", "4i", 0.3375, 0, 0.054]]}}, "notes_on_the_results": {"notes": ["Through its 6 Br, Pb shares edges with 6 Pb. That count leaves out At.", "The formation energy is relative to fcc Pb, solid At₂ (a calculated form, as the solid has never been made) and solid Br₂.", "The relaxed crystal is itself among the listed phases, one built by analogy with a form of PbIBr₂.", "No moments survive from a start with parallel spins.", "The band gap is indirect, from the zone-boundary point k = (1, 0, −0.5) to a point near k = (0.92, 0.31, −0.48). The least direct gap lies at a point near k = (0.89, 0, −0.31). Here k is in the reciprocal axes of the conventional cell."]}, "run_times": {"relaxation_and_ground_state": ["The learned potential PET-MAD, first guess at the structure, which DFT may not use (8 atoms): 12 s on 4 vCPUs (AMD EPYC).", "r²SCAN+rVV10 single point, 2 runs (8 atoms): 23 s (20 k-points) and 82 s (36 k-points, spin-polarised) on 4 vCPUs (Intel Xeon).", "r²SCAN+rVV10 relaxation, 2 runs (8 atoms): 21 s (135 k-points, 2 steps) and 3.9 min (36 k-points, 30 steps) on 16 vCPUs.", "r²SCAN+rVV10 single point with band energies (8 atoms, 36 k-points, bands at 87 k-points): 11 s on 16 vCPUs (Intel Xeon).", "r²SCAN+rVV10 single point with band energies, 2 runs (8 atoms, 36 k-points): 33 s (bands at 38 k-points) and 33 s (bands at 26 k-points) on 4 vCPUs (Intel Xeon).", "r²SCAN+rVV10+SOC single point with band energies, 2 runs (8 atoms, 20 k-points): 35 s (bands at 12 k-points) and 6.7 min (with a search for the band edges over many further k-points) on 16 vCPUs (Intel Xeon).", "Together these used 3.3 vCPU-hours."]}}